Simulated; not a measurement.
{"formula": "C8H14CuN4O6", "space_group": "P2_1", "property": "refractive index and optical absorption", "method": {"name": "r²SCAN+rVV10 by independent particles, moved to HSE06's gap, without excitons, local fields, phonons or spin–orbit coupling", "program": "dft", "known_error": "We have no test on magnets, and in our tests on 54 other crystals with direct gaps over 1.2 eV, it missed the refractive index measured below the gap by 3% on average."}, "notes": ["The onsets share the error of HSE06's gap. In our tests on nine magnetic oxides of copper, HSE06's gap was always wider than the measured one, by 1.4 eV on average.", "Coordinates of k are in the reciprocal axes of the conventional cell.", "The remaining notes are on the crystal's structure and ground state.", "r²SCAN binds monovalent Cu in oxides too weakly against divalent Cu and the metal, by about 0.1 eV for each Cu atom in our test against measurement. So it makes Cu₂O unstable against CuO and Cu, though the real one is stable.", "Without a U, the gap in r²SCAN+rVV10 of a compound with moments on an open d shell can be several times too narrow.", "r²SCAN+rVV10 can choose the wrong magnetic order, or give one to a crystal that really has none."], "caution": "Some of these results are doubtful; see the notes after them.", "structure": {"cell": {"a": 4.94, "b": 18.733, "c": 6.021, "beta": 98.44}, "sites": [["Cu", "2a", 0.1844, 0.0039, 0.2435], ["C", "2a", 0.0317, 0.872, 0.0622], ["C", "2a", 0.079, 0.6184, 0.1214], ["C", "2a", 0.0669, 0.1276, 0.4948], ["C", "2a", 0.1532, 0.1351, 0.7492], ["C", "2a", 0.2013, 0.9056, 0.8975], ["C", "2a", 0.3146, 0.1424, 0.3761], ["C", "2a", 0.3368, 0.8516, 0.7636], ["C", "2a", 0.4862, 0.8866, 0.5899], ["O", "2a", 0.0237, 0.4146, 0.7818], ["O", "2a", 0.0559, 0.3104, 0.9597], ["O", "2a", 0.1629, 0.5559, 0.1126], ["O", "2a", 0.3872, 0.0926, 0.2498], ["O", "2a", 0.4379, 0.1997, 0.4035], ["O", "2a", 0.4808, 0.9525, 0.5593], ["N", "2a", 0.0489, 0.5563, 0.5701], ["N", "2a", 0.1851, 0.6725, 0.0188], ["N", "2a", 0.3773, 0.3422, 0.526], ["N", "2a", 0.39, 0.9573, 0.0236], ["H", "2a", 0.0867, 0.6685, 0.5599], ["H", "2a", 0.0905, 0.5297, 0.4307], ["H", "2a", 0.1098, 0.7231, 1.0225], ["H", "2a", 0.0548, 0.9374, 0.7835], ["H", "2a", 0.2359, 0.5628, 0.6661], ["H", "2a", 0.1814, 0.8154, 0.6782], ["H", "2a", 0.2306, 0.1891, 0.7836], ["H", "2a", 0.2487, 0.363, 0.627], ["H", "2a", 0.34, 0.6623, 0.9299], ["H", "2a", 0.3184, 0.0974, 0.8045], ["H", "2a", 0.3763, 0.2888, 0.4933], ["H", "2a", 0.4708, 0.9905, 0.9159], ["H", "2a", 0.4458, 0.4319, 0.8877], ["H", "2a", 0.4819, 0.8183, 0.8731]], "relaxed_in": "r²SCAN+rVV10", "starting_structure": "a measured one from the Crystallography Open Database"}, "values": {"refractive_index_at_long_wavelengths": 1.62, "electronic_permittivity": 2.62, "refractive_index_at_589_nm": 1.64, "refractive_index_at_589_nm_by_polarisation": {"at 45° from a": 1.53, "at 37° from c": 1.63, "along b": 1.74}, "birefringence_at_long_wavelengths": 0.194, "birefringence_at_589_nm": 0.206, "abbe_number": 57, "onset_of_direct_absorption_at_1_per_μm_eV": 4.76, "onset_above_band_gap_eV": 0.59, "onset_of_direct_absorption_at_10_per_μm_eV": 5.68, "direct_absorption_at_589_nm_per_μm": 0, "efficiency_of_an_ideal_solar_cell_0.5_μm_thick_by_direct_absorption_percent": 0.0}, "ground_state": {"method": "r²SCAN+rVV10", "program": "dft", "energy_above_hull_meV_per_atom": 117, "magnetic_order": "ferromagnetic", "kind_of_order_is_decided_in_this_method": false}, "notes_on_the_results": {"notes": ["Every transition is moved up by 2.41 eV, which makes the least direct gap 4.71 eV, as in HSE06. The band gap in HSE06 is 4.17 eV, and without a phonon or the flip of a spin nothing is absorbed between the two.", "The transition across r²SCAN+rVV10's least direct gap, at the zone-boundary point k = (0.5, 0, 0), is forbidden or nearly so: its Kane energy 2|p|²/m is under 0.01 eV. The first transition at that point whose mean Kane energy is 1 eV or more lies 2.56 eV higher.", "Some polarisation reaches 1 per μm at 4.73 eV, but from 4.84 to 5.22 eV none does, and only at 5.32 eV do they all. The first polarisation lies at 16° from c and the last at 30° from a, 84° apart. In between, the strongest absorption falls back to 0.00 per μm, at 4.98 eV.", "Up to 12 eV, the mean ε₂, smoothed by 0.1 eV, has 5 peaks, of which the lowest in energy and the most prominent are 0.68 at 5.8 eV, 0.83 at 6.7 eV, 0.91 at 7.2 eV and 1.6 at 8.8 eV.", "The shift exceeds the gap that it corrects, so the strength of the absorption near the edge is uncertain. Where that absorption is strong, the index is uncertain too, even at long wavelengths. In a magnet one shift for all transitions is crude, and those within an ion's own shell, which colour many such crystals, are missing. Local fields would lower the index and the absorption most for light polarised perpendicular to its chains.", "A weaker band lies below the main absorption, and the onset at 1 per μm may be either's.", "The remaining notes are on the crystal's structure and ground state.", "Its volume ends 5% smaller than in the measured structure from which it began. The calculation leaves out thermal and zero-point expansion.", "The magnetic order is undecided, since the lowest states are too close to rank with confidence."]}, "run_times": {"this_property": ["HSE06 single point with band energies (66 atoms, 18 k-points, bands at 6 k-points, spin-polarised): 94 s on 32 vCPUs (AMD EPYC).", "r²SCAN+rVV10 single point with independent-particle optics (66 atoms, 84 k-points, 42-point k-mesh for the optics, 266 bands, k·p interpolation between the k-points, spin-polarised): 3.0 min on 16 vCPUs (AMD EPYC).", "r²SCAN+rVV10 single point with independent-particle optics (66 atoms, 84 k-points, 1 k-point for the optics, 83 empty bands, spin-polarised): 2.1 min on 16 vCPUs (AMD EPYC).", "Together these used 2.2 vCPU-hours."]}}